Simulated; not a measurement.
{"series": "Guests put into the same voids of amorphous Ru₈₀P₂₀, in which only the guest changes", "guest": "Sb", "host": "amorphous Ru₈₀P₂₀", "what": "One extra Sb atom, put in turn into each cell's roomiest void and the roomiest that lies 4.5 Å or more from that, and the lowest way that was found out of the place in which it comes to rest. That can be the site of a host atom, which it has pushed away. These are single hops, often uphill or with neighbours moving too, and not a path across the film.", "method": "Plane-wave PAW DFT in our DFT code, in neutral cells at the host's own lattice, with a Gaussian smearing of 0.1 eV and no vibrational terms. r²SCAN relaxed the atoms to about 0.025 eV/Å, and ran climbing-image elastic bands to 0.06, at the one k-point (¼, ¼, ¼) and without the program's default test that a top has only one unstable direction. Its energies are single points with a search for lower electronic states, on a shifted 2×2×2 mesh, with a smooth cutoff centred on 510 eV, and are extrapolated to no smearing. PBEsol and RPBE have the same structures, scaled to the host's volume in that functional, with no relaxation or search of their own, so a very low barrier can come out negative. They start from r²SCAN's state, or for a foreign guest from V to Ni afresh, with a moment on it.", "search": "The learned potential PET-MAD-S 1.6 let the guest fall, up to six times, to any lower state that it found within 2 Å or behind a barrier under 0.3 eV. It then pulled it in up to 16 directions until it rested in a well 2 Å or more away, and relaxed up to six of those paths. r²SCAN ran up to four of the lowest. From r²SCAN's start, another learned potential then made bands to up to 32 points around the guest, and r²SCAN ran up to three of the lowest. Where r²SCAN met a lower start, both searches proposed again from there, for up to six rounds in all. r²SCAN's lowest band from the last start that moves the guest 1.8 Å or more is given, with any that ends in a well preferred.", "definitions": "The solution energy is the cell's with the guest, less the host's and that of an atom of the guest's element. Where the host relaxed to a lower state once the guest was taken out, that state is the reference (host_settled_by_eV). The barrier is the path's top over its start, and the top over the element is the sum of those two. Any settling of the glass along the path counts in its top and end. An element's reference is its crystal, relaxed in each functional: rhombohedral Sb. A rate is (kT/h) exp(−barrier/kT), with that prefactor assumed, for a guest that is already at the start. It ignores the hop back, and so is no rate of diffusion. Neighbours lie within 0.45 Å of the sum of the two covalent radii. Charges and volumes are Bader's, and are null where the program warned of unstable basins at or beside the guest, and for Be, whose charges proved erratic. Moments are Hirshfeld's, and in a host that is otherwise no magnet a small one on the cell alone may be an artefact. atoms_near lists those within 3.6 Å of the guest, by their x, y and z from it in Å. band is at the one k-point, and gives each image's distance of the guest from its start in Å, and its energy in eV. Of the other bands, an unfinished one was usually stopped as too high, so its top is no saddle, and one to no well ends under 0.05 eV below its top. band's_warnings are the program's own codes. estimated_change_at_a_relaxed_volume_eV comes from the pressures and the bulk modulus, and isn't included in any value.", "lab_check": "This missed its check. In 16 scored cases in Pd–Cu–Si and Fe–Ni–B glasses, the main method's mean barrier was on average 58% from the measured activation energy of diffusion (as tabulated by Faupel et al., Rev. Mod. Phys., 2003), and too low in all, where our mark was 25%. So these single hops' barriers and rates shouldn't be taken for those of long-range diffusion. Changes between guests in one glass were off by a mean of 0.84 eV, or 95% of their measured size, and 29 of the 45 over 0.3 eV had the right sign. No solution energy was checked.", "known_errors": "Sites differ, so in nitrides and carbides a case's mean solution energy has a standard error of about 0.24 eV (34% of its typical size), and its mean barrier one of 0.23 eV (18%). In other hosts those are 0.16 eV (26%) and 0.18 eV (16%). A missed path leaves a barrier too high, and a missed site leaves a solution energy too high and usually its barrier too low. A settling of the glass that no run exposed counts as binding, and leaves a solution energy too low. The later rounds of the search lowered the first round's top by over 0.1 eV in 161 of 791 voids. In 5% of hops the motion across the top is chiefly the host's, so the barrier of the guest's own step may differ. In 15 cases, a search twice as hard from another seed moved 90 solution energies by a mean of 0.24 eV (31% of their mean size): 22 down and 14 up by over 0.1 eV, and at worst by 2.0. It moved 88 barriers by a mean of 0.29 eV (22% of their mean size): 22 down and 24 up by over 0.1 eV, and at worst by 2.5. It moved those 15 cases' mean barriers by a mean of 0.16 eV (12% of their mean size). Going from the one k-point to the mesh moved 1309 barriers of voids and vacancies by a mean of 0.05 eV (5% of their mean size), and a 3×3×3 mesh then moved 16 voids' barriers by a mean of 0.02 eV (1% of their mean size). VASP's r²SCAN, on the same structures, differed from 23 barriers by a mean of 0.005 eV (0.5% of their mean size). The test of a top's order left 13 voids' barriers unchanged, 12 of them in metallic glasses. Three more, in trial cells of nitrides, gave no comparison, as the repeat found a lower start. No larger cell was tried.", "the_host": {"cells": "3 periodic cells with no surface, chosen from four or five for a low energy and no strong Bragg peak, though so small a cell can be partly ordered or demixed. Learned potentials quenched them from the melt (NEP89, under 1 GPa, at about 2 and 40 K/ps). The learned PET-MAD-S 1.6 annealed each briefly and kept whichever of 500 or more local disturbances, swaps of unlike atoms among them, lowered it, and r²SCAN relaxed it to about zero stress. Such a glass can still settle further, and a deposited film can be more porous, less pure or crystalline.", "atoms_in_a_cell": {"P": 20, "Ru": 80}, "in_r²SCAN_without_spin": {"density_g_cm3": 10.66, "one_cell's_rough_bulk_modulus_GPa": 290, "states_at_the_Fermi_level_per_eV_and_atom": 0.82, "mean_Bader_charges_e": {"P": -0.18, "Ru": 0.04}}}, "over_the_voids": {"solution_energy_eV": {"count": 6, "mean": {"r²SCAN": 0.99, "PBEsol": 0.86, "RPBE": 0.95}, "r²SCAN's_range": [-0.04, 2.39], "r²SCAN's_standard_error": 0.4, "methods'_agreement_beyond_0.05_eV": {"on_each_member's_sign": {"agree": 4, "disagree": 0, "too_close_to_tell": 2}, "on_each_pair's_order": {"agree": 13, "disagree": 0, "too_close_to_tell": 2}}}, "barrier_eV": {"count": 6, "mean": {"r²SCAN": 1.48, "PBEsol": 1.59, "RPBE": 1.38}, "r²SCAN's_range": [0.41, 2.38], "r²SCAN's_standard_error": 0.32, "methods'_agreement_beyond_0.05_eV": {"on_each_member's_sign": {"agree": 6, "disagree": 0}, "on_each_pair's_order": {"agree": 14, "disagree": 1}}}, "top_over_the_element_eV": {"count": 6, "mean": {"r²SCAN": 2.47, "PBEsol": 2.46, "RPBE": 2.33}, "r²SCAN's_range": [2.17, 2.79], "r²SCAN's_standard_error": 0.09, "methods'_agreement_beyond_0.05_eV": {"on_each_member's_sign": {"agree": 6, "disagree": 0}, "on_each_pair's_order": {"agree": 10, "disagree": 1, "too_close_to_tell": 4}}}}, "voids": [{"cell": 1, "took_the_site_of_a_host_atom": "Ru", "solution_energy_eV": {"r²SCAN": 0.91, "PBEsol": 0.72, "RPBE": 0.89}, "barrier_eV": {"r²SCAN": 1.68, "PBEsol": 1.78, "RPBE": 1.46}, "top_over_the_element_eV": {"r²SCAN": 2.58, "PBEsol": 2.5, "RPBE": 2.35}, "end_over_start_eV": {"r²SCAN": 1.32, "PBEsol": 1.61, "RPBE": 1.18}, "log10_of_the_hop's_rate_per_s": {"100 °C": {"r²SCAN": -9.8, "PBEsol": -11.1, "RPBE": -6.8, "spread": 4.3}, "400 °C": {"r²SCAN": 0.6, "PBEsol": -0.2, "RPBE": 2.2, "spread": 2.4}}, "in_r²SCAN": {"start's_distance_from_the_void_Å": 1.9, "at_the_start": {"neighbours": {"P": {"count": 2, "shortest_Å": 2.77, "mean_Å": 2.79}, "Ru": {"count": 8, "shortest_Å": 2.57, "mean_Å": 2.67}}, "charge_e": 0.58, "volume_Å³": 15.5, "moment_μB": 0.0, "atoms_near": "Ru 1.99 -0.77 1.43; Ru -1.70 -1.70 -0.98; Ru -2.38 0.45 0.96; Ru -1.12 2.31 -0.61; Ru 2.11 -0.61 -1.49; Ru 1.18 2.30 0.76; Ru -0.42 0.00 -2.69; P -0.80 1.73 2.02; P 0.58 -2.29 -1.50; Ru -0.25 -2.29 1.67; P 3.04 0.92 0.42; Ru -2.85 0.54 -1.65; Ru 1.05 0.97 3.26; Ru -1.15 -0.43 3.38"}, "host_atoms_displaced_over_1_Å_at_the_start": {"P": 1, "Ru": 2}, "rise_in_the_cell's_pressure_on_insertion_GPa": 4.31, "estimated_change_at_a_relaxed_volume_eV": {"solution_energy": -0.28, "barrier": -0.22}, "at_the_top": {"neighbours": {"P": {"count": 2, "shortest_Å": 2.76, "mean_Å": 2.8}, "Ru": {"count": 8, "shortest_Å": 2.49, "mean_Å": 2.84}}, "charge_e": 0.66, "volume_Å³": 16.7, "moment_μB": 0.0, "atoms_near": "Ru 2.39 0.16 0.67; Ru -1.48 -0.82 -1.89; Ru -2.16 1.33 0.11; Ru 0.30 -1.45 2.09; P 0.81 -1.25 -2.32; Ru -1.02 0.71 2.50; P -0.41 2.58 1.09; Ru 2.40 0.38 -2.14; Ru 2.36 -2.07 -0.85; Ru -2.64 -1.10 1.58; Ru 1.55 2.92 -0.11; Ru 1.43 1.73 2.54; P -2.57 -2.26 -0.45; Ru -0.76 3.10 -1.40; Ru -0.12 0.94 -3.37; Ru -0.33 -3.34 -1.29"}, "moving_most_across_the_top": "the guest", "at_the_end": {"neighbours": {"P": {"count": 1, "shortest_Å": 2.85, "mean_Å": 2.85}, "Ru": {"count": 10, "shortest_Å": 2.58, "mean_Å": 2.88}}, "charge_e": 0.51, "volume_Å³": 17.5, "moment_μB": 0.0}, "jump_Å": 2.11, "neighbours_left_behind": 5, "other_atoms_that_moved_over_1_Å": ["Ru 1.9", "P 1.8"], "band": [[0.0, 0.0], [0.1, 0.14], [0.0, 0.0], [0.2, 0.86], [0.5, 1.39], [1.2, 1.78], [1.8, 1.66], [2.0, 1.62], [2.1, 1.51]], "other_bands'_tops_eV": ["2.32", "2.49 (unfinished)", "2.75 (unfinished)", "3.92 (unfinished)", "4.22 (unfinished)"], "moved_with_spin": false, "rise_in_the_cell's_pressure_from_start_to_top_GPa": 1.49}}, {"cell": 1, "took_the_site_of_a_host_atom": "Ru", "doubts": ["Some of these results are doubtful; see the notes after them."], "solution_energy_eV": {"r²SCAN": 0.81, "PBEsol": 0.68, "RPBE": 0.8}, "barrier_eV": {"r²SCAN": 1.55, "PBEsol": 1.89, "RPBE": 1.5}, "top_over_the_element_eV": {"r²SCAN": 2.36, "PBEsol": 2.57, "RPBE": 2.3}, "end_over_start_eV": {"r²SCAN": 0.45, "PBEsol": 0.45, "RPBE": 0.43}, "log10_of_the_hop's_rate_per_s": {"100 °C": {"r²SCAN": -8.0, "PBEsol": -12.6, "RPBE": -7.3, "spread": 5.3}, "400 °C": {"r²SCAN": 1.6, "PBEsol": -1.0, "RPBE": 1.9, "spread": 2.9}}, "in_r²SCAN": {"start's_distance_from_the_void_Å": 2.0, "at_the_start": {"neighbours": {"P": {"count": 1, "shortest_Å": 2.78, "mean_Å": 2.78}, "Ru": {"count": 9, "shortest_Å": 2.55, "mean_Å": 2.79}}, "charge_e": 0.45, "volume_Å³": 16.9, "moment_μB": 0.0, "atoms_near": "Ru 0.62 2.15 -1.21; Ru -0.30 -1.61 -2.01; Ru -1.04 -0.08 2.38; Ru -2.49 -0.89 -0.22; P 2.10 -0.25 1.81; Ru 1.73 -2.22 -0.25; Ru -2.07 1.55 -1.26; Ru 1.94 1.92 0.98; Ru -0.99 2.42 1.26; Ru 2.10 -0.06 -2.40; Ru 3.38 -0.15 -0.19; Ru -0.09 0.80 -3.37; Ru -1.54 -3.22 0.13"}, "host_atoms_displaced_over_1_Å_at_the_start": {"P": 1, "Ru": 1}, "rise_in_the_cell's_pressure_on_insertion_GPa": 5.01, "estimated_change_at_a_relaxed_volume_eV": {"solution_energy": -0.38, "barrier": -0.32}, "at_the_top": {"neighbours": {"Ru": {"count": 7, "shortest_Å": 2.56, "mean_Å": 2.64}}, "charge_e": 0.45, "volume_Å³": 17.6, "moment_μB": 0.0, "atoms_near": "Ru -1.52 -0.90 1.86; Ru 0.07 -2.59 0.19; Ru 0.70 0.62 2.46; Ru 1.97 1.64 -0.63; Ru 1.63 -0.85 -1.92; Ru -0.55 2.07 -1.60; Ru -1.52 1.73 1.46; P -0.24 -0.02 -2.92; Ru -1.37 -2.24 -2.21; P 2.92 0.67 1.85; Ru 0.68 3.10 1.54"}, "moving_most_across_the_top": "P, 4.2 Å from the guest", "at_the_end": {"neighbours": {"Ru": {"count": 11, "shortest_Å": 2.49, "mean_Å": 2.84}}, "charge_e": 0.55, "volume_Å³": 16.0, "moment_μB": 0.0}, "jump_Å": 2.45, "neighbours_left_behind": 5, "other_atoms_that_moved_over_1_Å": ["Ru 2.6", "P 2.3", "Ru 2.3", "P 1.0"], "band": [[0.0, 0.0], [0.4, 0.64], [0.7, 1.66], [1.2, 1.66], [1.4, 1.59], [1.4, 1.5], [1.7], [2.0, 1.26], [2.4, 0.87], [2.2, 0.63], [2.5, 0.52]], "other_bands'_tops_eV": ["1.79", "1.99 (unfinished)", "3.40 (unfinished)", "3.83 (unfinished)"], "proposed_paths_that_gave_no_band": 1, "moved_with_spin": false, "rise_in_the_cell's_pressure_from_start_to_top_GPa": 1.86}, "notes_on_the_results": {"doubts": ["The motion across the top is chiefly that of other atoms, so the barrier of the hopping atom's own step may differ."]}}, {"cell": 2, "took_the_site_of_a_host_atom": "Ru", "solution_energy_eV": {"r²SCAN": 1.89, "RPBE": 1.73}, "barrier_eV": {"r²SCAN": 0.7, "PBEsol": 0.92, "RPBE": 0.73}, "top_over_the_element_eV": {"r²SCAN": 2.59, "PBEsol": 2.63, "RPBE": 2.45}, "end_over_start_eV": {"r²SCAN": 0.09, "PBEsol": 0.46, "RPBE": 0.19}, "log10_of_the_hop's_rate_per_s": {"100 °C": {"r²SCAN": 3.5, "PBEsol": 0.4, "RPBE": 3.1, "spread": 3.1}, "400 °C": {"r²SCAN": 7.9, "PBEsol": 6.2, "RPBE": 7.7, "spread": 1.7}}, "in_r²SCAN": {"start's_distance_from_the_void_Å": 1.6, "at_the_start": {"neighbours": {"Ru": {"count": 9, "shortest_Å": 2.57, "mean_Å": 2.81}}, "volume_Å³": 16.7, "moment_μB": 0.0, "atoms_near": "Ru -0.64 0.39 -2.46; Ru 1.10 -2.33 0.14; Ru 0.03 2.13 1.57; Ru -2.02 -1.46 0.93; Ru 2.35 -0.15 1.26; Ru -1.19 -2.17 -1.45; P -1.38 -0.23 2.62; P -1.13 2.86 -0.21; Ru -2.96 -0.17 -0.90; Ru -2.53 1.37 1.17; Ru 0.92 2.77 -1.13; P 2.24 2.11 0.76; P 1.81 1.00 -2.57; Ru 2.95 -1.13 -1.28; Ru 0.69 0.01 3.51; Ru -0.03 -2.46 2.62"}, "host_atoms_displaced_over_1_Å_at_the_start": {"P": 1, "Ru": 2}, "rise_in_the_cell's_pressure_on_insertion_GPa": 4.45, "estimated_change_at_a_relaxed_volume_eV": {"solution_energy": -0.28, "barrier": -0.16}, "at_the_top": {"neighbours": {"Ru": {"count": 9, "shortest_Å": 2.49, "mean_Å": 2.8}}, "charge_e": 0.52, "volume_Å³": 18.1, "moment_μB": 0.0, "atoms_near": "Ru 1.77 1.46 0.98; Ru -2.46 -0.49 0.51; Ru -1.59 -0.59 -2.04; Ru 2.12 0.23 -1.59; Ru -0.88 -2.54 -0.23; Ru 1.11 -2.28 1.06; Ru -1.01 -1.21 2.55; Ru -0.43 1.46 2.69; Ru 1.53 -0.50 2.86; P 0.40 -1.67 -2.92; P -2.53 1.31 1.85; Ru 3.34 -1.24 0.24"}, "moving_most_across_the_top": "Ru, 6.7 Å from the guest", "at_the_end": {"neighbours": {"Ru": {"count": 10, "shortest_Å": 2.51, "mean_Å": 2.76}}, "charge_e": 0.49, "volume_Å³": 16.8, "moment_μB": 0.0}, "jump_Å": 2.26, "neighbours_left_behind": 5, "other_atoms_that_moved_over_1_Å": ["Ru 2.5", "Ru 1.8", "Ru 1.8", "P 1.2", "Ru 1.1", "P 1.1", "Ru 1.0"], "band": [[0.0, 0.0], [0.2, 0.36], [0.8], [1.6, 0.62], [1.8], [2.0, 0.83], [2.3, 0.31]], "other_bands'_tops_eV": ["1.02", "2.34 (unfinished)"], "moved_with_spin": false, "rise_in_the_cell's_pressure_from_start_to_top_GPa": 1.08}}, {"cell": 2, "took_the_site_of_a_host_atom": "Ru", "solution_energy_eV": {"r²SCAN": 2.39, "PBEsol": 2.26, "RPBE": 2.27}, "barrier_eV": {"r²SCAN": 0.41, "PBEsol": 0.39, "RPBE": 0.35}, "top_over_the_element_eV": {"r²SCAN": 2.79, "PBEsol": 2.66, "RPBE": 2.62}, "end_over_start_eV": {"r²SCAN": -0.94, "PBEsol": -1.16, "RPBE": -0.91}, "log10_of_the_hop's_rate_per_s": {"100 °C": {"r²SCAN": 7.4, "PBEsol": 7.6, "RPBE": 8.2, "spread": 0.8}, "400 °C": {"r²SCAN": 10.1, "PBEsol": 10.2, "RPBE": 10.5, "spread": 0.4}}, "in_r²SCAN": {"start's_distance_from_the_void_Å": 3.7, "at_the_start": {"neighbours": {"Ru": {"count": 10, "shortest_Å": 2.64, "mean_Å": 2.76}}, "charge_e": 0.48, "volume_Å³": 16.5, "moment_μB": 0.0, "atoms_near": "Ru 2.53 0.76 -0.04; Ru -1.34 0.63 2.19; Ru 0.42 1.64 -2.06; Ru 1.35 -0.09 2.32; Ru -1.34 2.36 -0.02; Ru -1.75 -0.98 -1.88; Ru 0.66 -2.14 -1.63; Ru -1.36 -2.50 0.10; Ru 1.07 -2.46 1.16; Ru 0.85 2.48 1.44; P -0.92 -1.63 2.36; P -2.10 1.25 -1.85"}, "host_atoms_displaced_over_1_Å_at_the_start": {"P": 1, "Ru": 2}, "rise_in_the_cell's_pressure_on_insertion_GPa": 5.03, "estimated_change_at_a_relaxed_volume_eV": {"solution_energy": -0.36, "barrier": -0.04}, "at_the_top": {"neighbours": {"Ru": {"count": 10, "shortest_Å": 2.52, "mean_Å": 2.82}}, "charge_e": 0.51, "volume_Å³": 16.6, "moment_μB": 0.0, "atoms_near": "Ru -1.65 1.84 0.48; Ru 2.29 0.83 0.69; Ru -0.02 -2.18 -1.31; Ru -0.46 1.77 -1.99; Ru 0.67 -0.04 2.64; Ru -2.31 -0.68 -1.38; Ru 0.44 -2.41 1.43; Ru 0.42 2.52 1.82; P 2.11 -2.30 -0.35; Ru 2.27 0.97 -2.04; Ru -1.96 -2.51 0.37; P -1.55 -1.55 2.54; P 1.43 2.94 -1.10; Ru -0.68 -0.46 -3.44; P -2.89 1.61 -1.33; P 1.45 -0.90 -3.17"}, "moving_most_across_the_top": "Ru, 2.5 Å from the guest", "at_the_end": {"neighbours": {"Ru": {"count": 9, "shortest_Å": 2.53, "mean_Å": 2.75}}, "charge_e": 0.53, "volume_Å³": 16.4, "moment_μB": 0.0}, "jump_Å": 2.37, "neighbours_left_behind": 5, "other_atoms_that_moved_over_1_Å": ["Ru 2.4", "Ru 1.9", "P 1.5", "P 1.4", "P 1.3", "Ru 1.0"], "band": [[0.0, 0.0], [0.2, 0.35], [0.8], [1.2, 0.14], [1.4, 0.08], [1.7, 0.25], [1.9, 0.29], [2.1, 0.37], [2.2, -0.29], [2.3, -0.52], [2.4, -0.91]], "moved_with_spin": false, "rise_in_the_cell's_pressure_from_start_to_top_GPa": 0.27}}, {"cell": 3, "took_the_site_of_a_host_atom": "P", "solution_energy_eV": {"r²SCAN": -0.02, "PBEsol": 0.12, "RPBE": 0.07}, "barrier_eV": {"r²SCAN": 2.19, "PBEsol": 2.07, "RPBE": 2.03}, "top_over_the_element_eV": {"r²SCAN": 2.17, "PBEsol": 2.2, "RPBE": 2.1}, "end_over_start_eV": {"r²SCAN": 1.64, "PBEsol": 1.52, "RPBE": 1.53}, "log10_of_the_hop's_rate_per_s": {"100 °C": {"r²SCAN": -16.7, "PBEsol": -15.1, "RPBE": -14.5, "spread": 2.2}, "400 °C": {"r²SCAN": -3.2, "PBEsol": -2.4, "RPBE": -2.0, "spread": 1.2}}, "in_r²SCAN": {"start's_distance_from_the_void_Å": 2.1, "at_the_start": {"neighbours": {"Ru": {"count": 10, "shortest_Å": 2.54, "mean_Å": 2.82}}, "charge_e": 0.38, "volume_Å³": 17.9, "moment_μB": 0.0, "atoms_near": "Ru 2.14 0.57 -1.25; Ru -2.36 -0.45 -0.99; Ru 0.13 1.39 2.21; Ru -1.26 -2.17 0.73; Ru -1.47 2.23 -0.54; Ru 1.63 -2.25 0.29; Ru -0.06 -0.55 -2.87; Ru 1.20 2.77 -0.09; Ru 0.45 -1.44 2.71; Ru 2.64 1.27 1.39; P 3.48 -0.63 0.18"}, "host_atoms_displaced_over_1_Å_at_the_start": {"P": 7, "Ru": 6}, "rise_in_the_cell's_pressure_on_insertion_GPa": 4.89, "estimated_change_at_a_relaxed_volume_eV": {"solution_energy": -0.35, "barrier": -0.02}, "at_the_top": {"neighbours": {"P": {"count": 1, "shortest_Å": 2.85, "mean_Å": 2.85}, "Ru": {"count": 9, "shortest_Å": 2.59, "mean_Å": 2.77}}, "charge_e": 0.55, "volume_Å³": 16.4, "moment_μB": 0.0, "cell's_moment_μB": 0.7, "atoms_near": "Ru 0.04 0.17 -2.58; Ru -2.58 0.07 0.22; Ru 0.48 0.02 2.55; Ru -0.97 -1.95 1.43; Ru 2.15 1.11 -1.11; Ru 0.37 -2.54 -1.05; P 2.35 -1.15 -1.13; Ru 1.91 -1.83 1.14; Ru 0.13 2.53 -1.60; P -1.88 2.44 0.01; Ru 2.73 0.84 1.57; P -1.94 -0.24 2.64; Ru -2.28 -2.45 -0.82; Ru -1.59 2.11 2.30; P 1.97 2.91 0.42; Ru -2.31 1.63 -2.17"}, "moving_most_across_the_top": "Ru, 2.6 Å from the guest", "at_the_end": {"neighbours": {"P": {"count": 1, "shortest_Å": 2.84, "mean_Å": 2.84}, "Ru": {"count": 9, "shortest_Å": 2.54, "mean_Å": 2.74}}, "volume_Å³": 15.9, "moment_μB": 0.0}, "jump_Å": 2.16, "neighbours_left_behind": 4, "other_atoms_that_moved_over_1_Å": ["Ru 1.7", "Ru 1.6", "Ru 1.5"], "band": [[0.0, 0.0], [0.3, 0.28], [0.3, 0.34], [0.3, 0.34], [0.4, 0.57], [1.2, 1.31], [1.5, 1.63], [1.8, 1.81], [2.0, 2.13], [2.1, 1.79], [2.2, 1.63]], "other_bands'_tops_eV": ["2.72", "2.73", "3.21 (unfinished)"], "moved_with_spin": false, "rise_in_the_cell's_pressure_from_start_to_top_GPa": 0.11}}, {"cell": 3, "took_the_site_of_a_host_atom": "P", "solution_energy_eV": {"r²SCAN": -0.04, "PBEsol": -0.31, "RPBE": -0.04}, "barrier_eV": {"r²SCAN": 2.38, "PBEsol": 2.49, "RPBE": 2.21}, "top_over_the_element_eV": {"r²SCAN": 2.34, "PBEsol": 2.17, "RPBE": 2.17}, "end_over_start_eV": {"r²SCAN": 2.16, "PBEsol": 2.31, "RPBE": 2.02}, "log10_of_the_hop's_rate_per_s": {"100 °C": {"r²SCAN": -19.2, "PBEsol": -20.7, "RPBE": -17.0, "spread": 3.7}, "400 °C": {"r²SCAN": -4.6, "PBEsol": -5.5, "RPBE": -3.4, "spread": 2.1}}, "in_r²SCAN": {"start's_distance_from_the_void_Å": 2.4, "at_the_start": {"neighbours": {"Ru": {"count": 9, "shortest_Å": 2.59, "mean_Å": 2.78}}, "charge_e": 0.4, "volume_Å³": 18.0, "moment_μB": 0.0, "atoms_near": "Ru -0.32 -2.48 -0.69; Ru 0.25 2.54 -0.68; Ru 0.10 -1.92 1.87; Ru 2.31 1.24 0.63; Ru 0.40 -0.79 -2.56; Ru -1.91 1.83 0.68; Ru -1.14 0.12 2.52; Ru -2.22 -0.26 -2.04; Ru 0.19 2.35 2.18; P -1.50 2.12 -2.12; Ru 2.38 1.02 -2.22; P 3.45 -0.51 -0.15; Ru 1.37 -0.05 3.25; Ru 2.44 -2.34 -1.05"}, "host_atoms_displaced_over_1_Å_at_the_start": {"P": 1, "Ru": 3}, "rise_in_the_cell's_pressure_on_insertion_GPa": 3.84, "estimated_change_at_a_relaxed_volume_eV": {"solution_energy": -0.22, "barrier": -0.17}, "at_the_top": {"neighbours": {"Ru": {"count": 7, "shortest_Å": 2.55, "mean_Å": 2.64}}, "charge_e": 0.41, "volume_Å³": 17.9, "moment_μB": 0.0, "atoms_near": "Ru 2.19 -0.58 -1.19; Ru -0.55 1.32 2.14; Ru -0.09 0.71 -2.47; Ru -2.41 0.00 -0.95; Ru -1.61 -1.75 1.05; Ru 2.35 1.00 0.98; Ru 0.92 -1.84 1.92; P 2.90 -1.35 0.96; Ru -0.14 -3.41 0.05; Ru 1.54 2.89 -1.10; Ru -3.14 0.43 1.54; P -0.72 3.28 -1.12"}, "moving_most_across_the_top": "the guest", "at_the_end": {"neighbours": {"Ru": {"count": 8, "shortest_Å": 2.51, "mean_Å": 2.69}}, "charge_e": 0.47, "volume_Å³": 17.0, "moment_μB": 0.0}, "jump_Å": 2.42, "neighbours_left_behind": 4, "other_atoms_that_moved_over_1_Å": ["Ru 1.7", "Ru 1.0"], "band": [[0.0, 0.0], [0.2, 0.12], [0.2, 0.25], [0.2, 0.48], [0.3, 0.7], [0.6, 1.19], [1.3, 2.02], [1.9, 2.37], [2.3, 2.41], [2.4, 2.35], [2.4, 2.31]], "moved_with_spin": false, "rise_in_the_cell's_pressure_from_start_to_top_GPa": 1.32}}], "run_times": ["a search for paths on the learned potential PET-MAD-S 1.6 (101 atoms): 4,387 s on 16 vCPUs (Intel Xeon).", "r²SCAN relaxations and elastic bands in our DFT code, for a guest in a void, 12 runs (101 atoms): 30 to 190 s each on one H100.", "searches for saddles and their ends with a learned potential, and not DFT, 6 runs (101 atoms): 18 to 96 s each on one shared H100.", "searches for lower electronic states, and single points in r²SCAN, PBEsol and RPBE, in our DFT code, 7 runs (100 to 101 atoms): 36 to 102 s each on one H100.", "a search for paths on the learned potential PET-MAD-S 1.6, 2 runs (101 atoms): 1,660 to 5,116 s each on 4 vCPUs (AMD EPYC, Intel Xeon).", "r²SCAN relaxation of an element's crystal in our DFT code (2 atoms): 18 s on 8 vCPUs (AMD EPYC).", "PBEsol relaxation of an element's crystal in our DFT code (2 atoms): 12 s on 8 vCPUs (AMD EPYC).", "RPBE relaxation of an element's crystal in our DFT code (2 atoms): 16 s on 8 vCPUs (AMD EPYC).", "searches for lower electronic states, and single points in r²SCAN, PBEsol and RPBE, in our DFT code, 2 runs (100 atoms): 35 to 36 s each on one H200."]}